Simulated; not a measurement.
{"film": "amorphous Ta₃N₅", "guest": "Zr", "charge": "+4", "method": "Plane-wave PAW DFT in our DFT code, at Γ, in fixed periodic cells with one added atom of the guest. Many starts were proposed by a learned potential, and r²SCAN found every structure here, with a cutoff of 330 eV, coarse grids and a held total spin. Energies are single points at those structures, with a free spin and the program's search for lower electronic states, in r²SCAN, r²SCAN+rVV10 and PBEsol at 570 eV, and in HSE06 and DD-PBE0 at 510 eV. (The cutoffs are smooth, and the program's warnings quote their upper ends, 10% higher.) Another method may prefer another site, spin or path than r²SCAN's. DD-PBE0 is PBE0 with 1/ε∞ of exact exchange, here 0.11. A full shell with a wide gap was tested for a magnetic state only in r²SCAN. There is no spin–orbit coupling, and no thermal or zero-point term. A cell's highest filled and lowest empty Kohn–Sham levels are given where they lie at the guest, shifted for its images, which can put them outside the gap.", "cells": "The film is modelled by 5 periodic cells, with no surface, which were chosen from 8 for a low energy and a wide gap. They were quenched from the melt, with springs to keep hot anions from pairing: 3 by the learned potential NEP89, under 1 GPa, at a median of about 40 K/ps and 2 by the learned potential PET-MAD-S 1.6 at a median of about 300 K/ps. The learned potential PET-MAD-S 1.6 then annealed each briefly and kept whichever of 230 or more local disturbances lowered it, and r²SCAN+rVV10 relaxed it to zero stress. This record uses 2 of them.", "check_against_measurements": "This film and charge haven't been checked. In the method's main check, which it missed, singly charged ions' barriers in SiO₂ and As₂Se₃ were about a quarter too low. Six looser comparisons were from 56% too low to 31% too high, and four disputed or doubtful measurements were missed by factors of 2 to 9.", "known_errors": "Cells' barriers scatter by a median 21% of their mean. A missed chain leaves a barrier too high, and a missed site too low. Searched twice as hard from another seed, 11 barriers under 2.8 eV moved by a mean of 7% (37% at worst). Higher ones are usually too high: 11 moved by a mean of 12% (39% at worst), mostly downwards. The RPA, at r²SCAN's structures, differed from 113 full shells' barriers by a mean of 4%, and VASP's r²SCAN from 14 barriers by 1%. In cells four times as large, 9 barriers at charge +1 moved by a mean of 1.4%, and 3 other saddles weren't found again. Real films have rarer and deeper traps, and other defects, than a few small cells do.", "film_alone": {"atoms_in_a_cell": {"N": 70, "Ta": 42}, "density_g_per_cm3": 10.28, "r²SCAN_permittivity_at_Γ_as_a_median_of_three_cells": {"static": 42.15, "optical": 8.98}, "gap_at_Γ_eV": {"r²SCAN": 1.71, "r²SCAN+rVV10": 1.7, "PBEsol": 1.41, "HSE06": 2.33, "DD-PBE0": 2.14}}, "definitions": "A cell's barrier is the highest top on the lowest chain of hops found that takes the guest from its lowest site to a site at least 10 Å away, and counts from the lowest site. The search, in r²SCAN, pulled the guest from the low sites in many directions, ran elastic bands between some of them, converged the saddles that mattered, and relaxed to both sides of each. The other methods were run only at the first site and r²SCAN's one or two highest tops, so they can miss their own highest. It's that atom's own barrier, with no field and no other defect. The charge is the whole cell's, and the barrier has no correction for its images. The film's strain energy is that of its atoms as they stand, with the guest taken away, over the untouched film. Its lasting change compares the last site with the first, each emptied and relaxed. Two of the film's atoms count as bonded up to 0.33 Å over their covalent radii's sum, unless both are Si, Ge, B or P and they share two or more N, O or C neighbours. A bond is listed as broken or made only if their distance also changes by over 0.5 Å, and a metal's contacts with metals, Si or Ge aren't listed.", "this_charge's_mean_energy_over_the_stablest_at_mid-gap_eV": {"r²SCAN": 0.0, "HSE06": 0.0}, "mean_barrier_eV": {"r²SCAN": 4.92, "r²SCAN+rVV10": 4.98, "PBEsol": 4.38, "HSE06": 4.79, "DD-PBE0": 4.81}, "methods_spread_percent_of_r²SCAN's": 12, "methods_agree_on_the_cells'_order": true, "rates": {"about": "log₁₀ of the rate a second of such a move, from each method's mean barrier, with an assumed prefactor of 10¹³ a second, no field, and the film and the charge unchanged. An error of 0.2 eV is 1.5 powers of ten at 400 °C.", "100 °C": {"r²SCAN": -53.4, "r²SCAN+rVV10": -54.3, "PBEsol": -46.2, "HSE06": -51.7, "DD-PBE0": -52.0, "r²SCAN's_slowest_and_fastest_cells": [-56.8, -50.0]}, "400 °C": {"r²SCAN": -23.8, "r²SCAN+rVV10": -24.3, "PBEsol": -19.8, "HSE06": -22.9, "DD-PBE0": -23.0, "r²SCAN's_slowest_and_fastest_cells": [-25.7, -22.0]}}, "by_cell": {"cell 1": {"search": "8 paths that a learned potential proposed, 164 pulls and 13 bands met 117 sites and 32 converged saddles, in 12,176 force calls, of which the last 4,809 gained little or nothing.", "barrier_eV": {"r²SCAN": 5.17, "r²SCAN+rVV10": 5.23, "PBEsol": 4.56, "HSE06": 4.95, "DD-PBE0": 5.04}, "r²SCAN": {"lowest_site": {"film's_bonds_changed": {"broken": {"Ta–N": 1}, "made": {"Ta–N": 1}}, "neighbours_Å": "N 2.11, N 2.18, N 2.33, N 2.37, N 2.46, N 2.56, N 2.63", "guest's_Bader_charge_e": 2.43, "cell's_moment_μB": 0, "film's_strain_energy_eV": 4.1, "atoms_within_3.6_Å_of_the_guest_xyz": "N -0.16 -0.34 2.07; N -2.16 -0.20 -0.12; N 1.84 1.32 -0.55; N -0.68 -2.27 0.20; N -0.21 -1.07 -2.21; N 1.93 -1.66 -0.27; N -1.27 2.27 -0.38; Ta 0.38 -2.34 2.10; Ta -2.23 -1.12 -1.97; Ta 3.13 -0.22 -0.58; Ta -2.82 1.57 0.63; Ta -2.68 -1.89 1.15; Ta 1.46 -2.13 -2.43"}, "highest_top": {"distance_from_the_lowest_site_Å": 4.1, "film's_bonds_changed_since_then": {"broken": {"Ta–N": 3}, "made": {"Ta–N": 5}}, "neighbours_Å": "N 1.99, N 2.03, N 2.20, N 2.31, N 2.40, N 2.75", "guest's_Bader_charge_e": 2.34, "cell's_moment_μB": 0, "film's_strain_energy_eV": 6.72, "atoms_within_3.6_Å_of_the_guest_xyz": "N -0.46 -0.80 1.76; N -1.52 1.33 -0.10; N 1.69 0.78 -1.17; N 1.16 -1.95 -0.47; N -0.55 -0.69 -2.24; N 0.43 1.96 1.88; Ta 0.27 1.14 -2.54; Ta -1.70 1.29 2.06; Ta 2.87 -0.81 -0.40; Ta 0.78 -2.59 1.47; N 2.70 -0.84 1.44; Ta 0.32 -2.57 -2.23"}, "hops": [{"top_eV": 0.47, "neighbours_at_the_top_Å": "N 2.06, N 2.17, N 2.18, N 2.21, N 2.96", "next_site_eV": 0.17, "neighbours_there_Å": "N 2.12, N 2.15, N 2.15, N 2.22, N 2.54, N 2.96", "guest_moves_Å": 1.7, "film's_largest_move_Å": 0.6}, {"top_eV": 5.17, "neighbours_at_the_top_Å": "N 1.99, N 2.03, N 2.20, N 2.31, N 2.40, N 2.75", "next_site_eV": 2.77, "neighbours_there_Å": "N 2.00, N 2.08, N 2.13, N 2.21, N 2.29", "guest_moves_Å": 4.5, "film's_largest_move_Å": 1.2}, {"top_eV": 3.32, "neighbours_at_the_top_Å": "N 1.98, N 2.12, N 2.16, N 2.16, N 2.63, N 2.94, N 2.96", "next_site_eV": 1.77, "neighbours_there_Å": "N 2.08, N 2.15, N 2.19, N 2.23, N 2.27, N 2.45", "guest_moves_Å": 1.7, "film's_largest_move_Å": 0.7, "lesser_sites_passed": 1}, {"top_eV": 4.23, "top_is": "the highest point of a pull or a band, as no saddle converged", "neighbours_at_the_top_Å": "N 1.99, N 2.18, N 2.20, N 2.24, N 2.28, N 3.04", "next_site_eV": 3.82, "neighbours_there_Å": "N 1.98, N 2.07, N 2.27, N 2.29, N 2.35, N 2.39", "guest_moves_Å": 2.7, "film's_largest_move_Å": 0.7}, {"top_eV": 4.6, "neighbours_at_the_top_Å": "N 1.98, N 2.17, N 2.27, N 2.40, N 2.42, N 2.73, Ta 2.77, N 2.81", "next_site_eV": 2.03, "neighbours_there_Å": "N 2.02, N 2.22, N 2.24, N 2.25, N 2.26, N 2.74, N 2.77", "guest_moves_Å": 2.2, "film's_largest_move_Å": 1.1}, {"top_eV": 3.15, "neighbours_at_the_top_Å": "N 2.12, N 2.12, N 2.41, N 2.41, N 2.41, N 2.49, N 2.50, N 2.74", "next_site_eV": 1.99, "neighbours_there_Å": "N 2.03, N 2.04, N 2.05, N 2.35, N 2.71, N 2.77", "guest_moves_Å": 1.3, "film's_largest_move_Å": 1.8, "lesser_sites_passed": 1}], "film's_bonds_changed_at_the_end": {"broken": {"Ta–N": 3}, "made": {"Ta–N": 5}}, "lasting_change_in_the_film_eV": 1.48}}, "cell 2": {"search": "10 paths that a learned potential proposed, 234 pulls and 11 bands met 178 sites and 47 converged saddles, in 14,852 force calls, of which the last 5,440 gained little or nothing.", "barrier_eV": {"r²SCAN": 4.67, "r²SCAN+rVV10": 4.74, "PBEsol": 4.21, "HSE06": 4.63, "DD-PBE0": 4.59}, "r²SCAN": {"lowest_site": {"film's_bonds_changed": {"broken": {"Ta–N": 23}, "made": {"Ta–N": 25}}, "neighbours_Å": "N 2.16, N 2.20, N 2.23, N 2.36, N 2.39, N 2.46, N 3.04", "guest's_Bader_charge_e": 2.46, "cell's_moment_μB": 0, "film's_strain_energy_eV": 3.52, "atoms_within_3.6_Å_of_the_guest_xyz": "N -1.45 -1.50 0.55; N -0.62 0.68 -2.00; N 1.26 -1.18 1.41; N 0.19 -1.87 -1.43; N -1.02 2.14 0.29; N 1.83 1.53 0.60; N 0.09 0.96 2.88; Ta -1.70 2.19 -1.52; Ta -0.27 -3.15 0.18; N 3.01 -0.57 -1.09; Ta -0.54 -1.00 -3.09; Ta 2.13 0.53 2.55; Ta -0.91 2.40 2.24; N -3.44 0.66 0.01"}, "highest_top": {"distance_from_the_lowest_site_Å": 4.5, "film's_bonds_changed_since_then": {"broken": {"Ta–N": 18}, "made": {"Ta–N": 15}}, "neighbours_Å": "N 2.00, N 2.03, N 2.15, N 2.24, N 2.43, N 2.71", "guest's_Bader_charge_e": 2.28, "cell's_moment_μB": 0, "film's_strain_energy_eV": 6.81, "atoms_within_3.6_Å_of_the_guest_xyz": "N -0.76 1.39 1.22; N -1.70 -1.08 0.23; N 1.11 -1.82 0.29; N 0.41 1.76 -1.32; N 0.93 -0.67 -2.14; N 2.59 0.34 0.70; Ta 0.10 -2.60 -1.37; Ta 2.71 -0.49 -1.06; Ta -2.13 -0.42 2.03; Ta 0.43 2.99 0.27; N 0.90 0.00 3.02; Ta -0.36 1.06 -3.05; N -2.23 0.41 -2.59"}, "hops": [{"top_eV": 2.31, "top_is": "the highest point of a pull or a band, as no saddle converged", "neighbours_at_the_top_Å": "N 2.07, N 2.10, N 2.26, N 2.49, N 2.60, N 2.65", "next_site_eV": 0.56, "neighbours_there_Å": "N 2.08, N 2.18, N 2.20, N 2.21, N 2.47, N 2.55", "guest_moves_Å": 0.9, "film's_largest_move_Å": 1.3, "lesser_sites_passed": 1}, {"top_eV": 2.37, "top_is": "the highest point of a pull or a band, as no saddle converged", "neighbours_at_the_top_Å": "N 2.11, N 2.13, N 2.19, N 2.28, N 2.59, N 2.67", "next_site_eV": 0.96, "neighbours_there_Å": "N 2.16, N 2.19, N 2.26, N 2.27, N 2.35, N 2.43, N 2.96", "guest_moves_Å": 2.4, "film's_largest_move_Å": 1.2, "lesser_sites_passed": 2}, {"top_eV": 4.67, "neighbours_at_the_top_Å": "N 2.00, N 2.03, N 2.15, N 2.24, N 2.43, N 2.71", "next_site_eV": 4.2, "neighbours_there_Å": "N 2.01, N 2.03, N 2.25, N 2.28, N 2.38, N 2.39", "guest_moves_Å": 4.7, "film's_largest_move_Å": 1.3, "lesser_sites_passed": 3}, {"top_eV": 4.56, "neighbours_at_the_top_Å": "N 2.02, N 2.03, N 2.15, N 2.25, N 2.36, N 2.90", "next_site_eV": 1.75, "neighbours_there_Å": "N 2.11, N 2.19, N 2.25, N 2.30, N 2.31, N 2.38, N 2.59, N 2.81", "guest_moves_Å": 2.1, "film's_largest_move_Å": 1.0, "lesser_sites_passed": 1}, {"top_eV": 3.55, "neighbours_at_the_top_Å": "N 2.15, N 2.23, N 2.24, N 2.35, N 2.36, N 2.59, N 2.64", "next_site_eV": 1.15, "neighbours_there_Å": "N 2.14, N 2.23, N 2.24, N 2.24, N 2.26, N 2.29", "guest_moves_Å": 2.7, "film's_largest_move_Å": 0.9}, {"top_eV": 2.76, "top_is": "the highest point of a pull or a band, as no saddle converged", "neighbours_at_the_top_Å": "N 2.01, N 2.09, N 2.24, N 2.27, N 2.40, N 2.54, N 2.85", "next_site_eV": 0.36, "neighbours_there_Å": "N 1.95, N 2.09, N 2.19, N 2.21, N 2.36, N 2.84", "guest_moves_Å": 1.9, "film's_largest_move_Å": 1.3, "lesser_sites_passed": 1}], "film's_bonds_changed_at_the_end": {"broken": {"Ta–N": 22}, "made": {"Ta–N": 19}}, "lasting_change_in_the_film_eV": 0.5}}}, "doubts": ["Some of these results are doubtful; see the notes after them."], "notes_on_the_results": {"doubts": ["In cell 1 the guest leaves the film damaged, so a lower way probably exists, which may be a collective one."]}, "run_times": ["further relaxations at one charge, in r²SCAN at the searches' cutoff, in our DFT code, 2 runs (113 atoms): 89 to 101 s each on one H100.", "a stretch of the search for hops, in r²SCAN at the searches' cutoff, in our DFT code, 4 runs (113 atoms): 329 to 906 s each on one H100.", "searches for saddles and their ends with a learned potential, and not DFT, 4 runs (113 atoms): 761 to 877 s each on one shared H100.", "saddles from proposed paths, in r²SCAN at the searches' cutoff, in our DFT code, 2 runs (113 atoms): 231 to 290 s each on one H100.", "single points in r²SCAN, with the search for lower states, in our DFT code, 8 runs (112 to 113 atoms): 207 to 1,568 s each on 8 vCPUs (AMD EPYC 9755).", "single points in r²SCAN, then r²SCAN+rVV10, then PBEsol, with the search for lower states, in our DFT code, 5 runs (113 atoms): 367 to 487 s each on 8 vCPUs (AMD EPYC 9755).", "single points in HSE06, then DD-PBE0, with the search for lower states, in our DFT code, 5 runs (113 atoms): 19 to 64 s each on one H100.", "relaxations of the film with the guest taken out, in r²SCAN at the searches' cutoff, in our DFT code, 2 runs (112 atoms): 350 to 509 s each on 4 vCPUs (AMD EPYC 9755).", "bands that could complete a lower chain, in r²SCAN at the searches' cutoff, in our DFT code (113 atoms): 56 s on one H100."]}